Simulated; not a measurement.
{"formula": "LaWO4Cl", "space_group": "Pnma", "property": "band gap", "method": {"name": "HSE06, without phonons or spin–orbit coupling, but for the values that name the coupling", "program": "dft"}, "notes": ["The change that spin–orbit coupling makes to the gap is from HSE06 made self-consistent with it.", "The remaining notes are on the crystal's structure and ground state.", "A real form can lie above another if it is made at high pressure or temperature. DFT can also misrank two forms, as r²SCAN puts rutile above anatase, and hcp Co above bcc."], "values": {"band_gap_eV": 4.73, "gap_type": "direct", "valence_top_at": "Γ", "conduction_bottom_at": "Γ", "least_direct_gap_eV": 4.73, "band_gap_with_spin_orbit_eV": 4.7, "least_direct_gap_with_spin_orbit_eV": 4.7}, "structure": {"cell": {"a": 19.218, "b": 5.809, "c": 4.014}, "sites": [["La", "4c", 0.1025, 0.25, 0.2472], ["W", "4c", 0.3193, 0.25, 0.1816], ["O", "4c", 0.2285, 0.25, 0.257], ["O", "4c", 0.3233, 0.25, 0.7399], ["O", "8d", 0.1341, 0.0176, 0.7516], ["Cl", "4c", 0.4845, 0.25, 0.7523]], "relaxed_in": "r²SCAN", "starting_structure": "a calculated one from the Materials Project"}, "ground_state": {"method": "r²SCAN", "program": "dft", "energy_above_hull_meV_per_atom": 11, "band_gap_eV": 3.85, "band_gap_with_spin_orbit_eV": 3.81, "magnetic_order": "none"}, "notes_on_the_results": {"notes": ["The remaining notes are on the crystal's structure and ground state.", "The crystal lies 11 meV per atom above another structure of this formula, one built by analogy with a form of LaMoO₄Cl, in space group P2_1/c."], "on_the_method": {"known_error": "In our tests on 35 oxides of early transition metals to which it gave over 4 eV, HSE06's gap was always wider than the measured one, mostly an edge of absorption, by 1.0 eV on average."}}, "run_times": {"this_property": ["HSE06 single point with band energies (28 atoms, 18 k-points, bands at 7 k-points): 32 s on 16 vCPUs (AMD EPYC).", "HSE06 single point (28 atoms, 12 k-points): 13 s on 16 vCPUs (AMD EPYC).", "HSE06+SOC single point (28 atoms, 12 k-points): 1.9 min on 16 vCPUs (AMD EPYC).", "Together these used 43 vCPU-minutes."]}}